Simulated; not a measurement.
{"material": "CaPb₃ on 3C-SiC(001)", "family": "contacts to silicon carbide", "design": {"semiconductor": "3C-SiC", "face": "(001)", "contact": "CaPb3"}, "name": "CaPb₃ on 3C-SiC(001)", "semiconductor": "3C-SiC", "semiconductor_face": "(001)", "contact": "CaPb3", "contact_structure": "relaxed from COD 5910096", "contact_space_group": "Pm-3m", "spin": "none, so any magnetic order is left out", "terminating_element": null, "segregated_element": null, "method": "Periodic cells of alternating semiconductor and contact, each with two interfaces and its own orientation of the contact, which takes the strain. The learned potential PET-MAD chose each cell's endings and arrangement. Our DFT code then relaxed all but the semiconductor's middle in r²SCAN (PAW, 480 eV). A barrier joins r²SCAN's Fermi level to the bulk's HSE06 band edges through the electrostatic potential in that middle, with spin–orbit coupling in the valence edge. It and the interface energy are means of the cell's two interfaces. The interface energy is against the bulk semiconductor and the strained contact, whose strain energy is the learned potential's, at the chemical potentials given, which are in the middle of any range that is left free, and against the pure element for any added atoms. That with no reservoir has each cell at the potentials that favour it least, of those that the two crystals allow. A relaxation has settled once its forces are under 0.12 eV/Å and the next step promises under 0.03 eV, or once they are under 0.35 eV/Å and two steps have gained under 0.03 eV.", "check_against_measurements": {"summary": "This method failed its comparison with measurements on such contacts. Against 8 published barriers of cleanly laid or reacted contacts on bare 6H-SiC, it was 0.39 eV off (root mean square), and 0.18 eV too high on average. Seven more, on oxygen-covered 3C-SiC, were 0.71 eV too low. Over all 15, the difference between two contacts was 0.51 eV off, which is worse than the 0.41 eV of predicting none, and had the right sign in only 12 of 23 pairs that differ by 0.2 eV or more. Most compounds, and interface energies, are unchecked. The calculated gaps are 0.11 to 0.14 eV under the measured ones in Hara's thesis (Kyoto University). So these values are this method's, and aren't known to be a real contact's.", "properties": {}}, "notes": ["with one cell, the barrier is that of the arrangement found, and another search could give a different one", "every interface is clean and at 0 K; the search lets the outer 3 to 4 Å of each crystal mix, which for a reactive metal can take up most or all of the contact, as that may be only 11 Å thick", "the search is short and can miss the lowest arrangement, and the barriers have no image lowering or band bending", "the k-mesh is shifted to leave out the zone's centre, so states at a band's very edge aren't sampled; a negative barrier means that the Fermi level lies in the band, and its size is rough", "VASP supplied the band edges' small steps from the k-mesh to the true extrema, and the spin–orbit shift"], "electron_barrier_eV": 0.28, "hole_barrier_eV": 1.94, "hse06_band_gap_eV": 2.22, "interface_energy_J_per_m2": 1.84, "interface_energy_with_no_reservoir_J_per_m2": 2.32, "values_are": "means over the cells", "cells_without_a_result": 0, "barrier_standard_error_eV": 0.27, "barrier_standard_error_is": "from the 0.27 eV by which such a contact's cells usually scatter", "chemical_potentials_against_the_elements_eV": {"Si": -0.36, "C": -0.36, "Ca": -0.8, "Pb": -0.27}, "cells": [{"contact_face": "(100)", "contact_strains_percent": [-1.0, -1.0], "area_angstrom2": 47.4, "formula": "C50Ca8Pb20Si55", "electron_barrier_eV": 0.28, "hole_barrier_eV": 1.94, "interface_energy_J_per_m2": 1.84, "k_mesh": [4, 4, 1], "largest_force_eV_per_angstrom": 0.045, "relaxation_settled": true, "thickest_mixed_layer_angstrom": 0.0, "contact_atoms": 28, "contact_atoms_over_3.6_angstrom_from_the_semiconductors": 20, "structure_from_the_learned_potential": {"lattice_angstrom": [[3.079, 6.157, 0.0], [-6.157, 3.079, 0.0], [-3.244, 0.074, 42.347]], "species": ["Pb", "Pb", "Ca", "Ca", "Ca", "Pb", "Pb", "Pb", "Si", "Si", "Si", "Si", "Si", "C", "C", "C", "C", "C", "Si", "Si", "Si", "Si", "Si", "C", "C", "C", "C", "C", "Si", "Si", "Si", "Si", "Si", "C", "C", "C", "C", "C", "Si", "Si", "Si", "Si", "Si", "C", "C", "C", "C", "C", "Si", "Si", "Si", "Si", "Si", "C", "C", "C", "C", "C", "Si", "Si", "Si", "Si", "Si", "C", "C", "C", "C", "C", "Si", "Si", "Si", "Si", "Si", "C", "C", "C", "C", "C", "Si", "Si", "Si", "Si", "Si", "C", "C", "C", "C", "C", "Si", "Si", "Si", "Si", "Si", "C", "C", "C", "C", "C", "Si", "Si", "Si", "Si", "Si", "C", "C", "C", "C", "C", "Si", "Si", "Si", "Si", "Si", "Pb", "Pb", "Pb", "Ca", "Ca", "Ca", "Pb", "Pb", "Pb", "Pb", "Pb", "Pb", "Ca", "Pb", "Ca", "Pb", "Pb", "Pb", "Pb", "Pb"], "cartesian_positions_angstrom": [[0.012, 6.067, -15.844], [-4.622, 4.496, -15.682], [-3.08, 7.574, -15.603], [-1.527, 2.996, -15.464], [0.013, 6.128, -12.699], [-2.821, 4.391, -12.557], [-0.271, 1.811, -12.534], [-3.069, 7.711, -12.386], [-4.617, 4.625, -10.434], [-1.265, 7.705, -10.302], [1.266, 4.62, -10.304], [-1.851, 1.542, -10.297], [-1.237, 4.623, -10.299], [-4.615, 3.113, -9.297], [-4.622, 6.135, -9.296], [-1.541, 3.083, -9.25], [-1.523, 6.163, -9.245], [1.521, 6.161, -9.245], [3.076, 6.161, -8.199], [-3.077, 6.163, -8.197], [0.001, 3.049, -8.165], [-3.081, 3.118, -8.164], [-0.001, 6.162, -8.121], [-3.08, 7.701, -7.107], [0.003, 1.524, -7.085], [-3.084, 4.641, -7.085], [0.002, 4.601, -7.079], [-3.082, 1.565, -7.078], [-1.546, 7.703, -5.991], [1.545, 4.616, -5.992], [-1.542, 4.619, -5.987], [-1.538, 1.543, -5.986], [-4.618, 4.621, -5.986], [-4.62, 3.082, -4.903], [1.54, 3.08, -4.902], [1.539, 6.157, -4.906], [-1.54, 3.081, -4.902], [-1.539, 6.16, -4.906], [0.0, 6.157, -3.81], [-3.079, 3.079, -3.81], [-3.079, 6.157, -3.81], [0.0, 0.0, -3.81], [0.0, 3.079, -3.81], [-3.079, 1.539, -2.721], [-3.079, 4.618, -2.721], [-3.079, 7.696, -2.721], [0.0, 1.539, -2.721], [0.0, 4.618, -2.721], [1.539, 4.618, -1.633], [-1.539, 1.539, -1.633], [-1.539, 4.618, -1.633], [-1.539, 7.696, -1.633], [-4.618, 4.618, -1.633], [1.539, 6.157, -0.544], [-1.539, 3.079, -0.544], [-1.539, 6.157, -0.544], [-4.618, 3.079, -0.544], [1.539, 3.079, -0.544], [-3.079, 6.157, 0.544], [0.0, 0.0, 0.544], [0.0, 3.079, 0.544], [0.0, 6.157, 0.544], [-3.079, 3.079, 0.544], [-3.079, 7.696, 1.633], [0.0, 1.539, 1.633], [0.0, 4.618, 1.633], [-3.079, 1.539, 1.633], [-3.079, 4.618, 1.633], [-1.539, 4.618, 2.721], [-1.539, 7.696, 2.721], [-4.618, 4.618, 2.721], [1.539, 4.618, 2.721], [-1.539, 1.539, 2.721], [-1.539, 6.157, 3.81], [-4.618, 3.079, 3.81], [1.539, 3.079, 3.81], [1.539, 6.157, 3.81], [-1.539, 3.079, 3.81], [0.001, 3.076, 4.896], [-0.001, 6.156, 4.896], [-3.078, 3.078, 4.897], [-3.078, 6.155, 4.898], [0.0, -0.004, 4.897], [0.0, 4.616, 5.988], [0.001, 1.535, 5.988], [-3.078, 1.539, 5.99], [-3.076, 7.693, 5.994], [-3.081, 4.616, 5.994], [-1.538, 1.535, 7.071], [1.538, 4.615, 7.072], [-1.537, 4.612, 7.072], [-4.622, 4.607, 7.079], [-1.534, 7.698, 7.078], [1.519, 3.072, 8.164], [-1.518, 6.155, 8.165], [1.559, 6.156, 8.169], [-1.557, 3.07, 8.169], [-4.617, 3.073, 8.193], [-3.078, 6.15, 9.209], [-0.034, 3.072, 9.252], [0.036, 6.153, 9.251], [-3.077, 3.075, 9.284], [-3.077, 9.227, 9.283], [-3.08, 4.628, 10.333], [-3.078, 7.674, 10.332], [0.001, 4.613, 10.338], [-0.028, 1.536, 10.383], [-3.048, 1.531, 10.384], [-1.536, 7.411, 11.386], [1.541, 4.298, 11.384], [-1.541, 4.925, 11.383], [-4.621, 4.879, 11.392], [-1.538, 1.526, 11.52], [-4.595, 3.049, 13.47], [-1.268, 3.34, 13.604], [1.31, 5.886, 13.634], [-3.124, 6.125, 13.79], [-0.145, 4.582, 16.546], [-4.813, 3.057, 16.695], [-1.732, 1.523, 16.786], [-3.236, 6.124, 16.936], [0.585, 2.294, 19.186], [-2.458, 3.821, 19.178], [-0.919, 6.893, 19.189], [2.12, 5.368, 19.183], [-4.784, 3.044, 21.716], [-3.241, 6.118, 21.725], [-0.162, 4.582, 21.722], [-1.7, 1.506, 21.723], [0.6, 2.263, 24.254], [-2.481, 3.799, 24.248], [-0.927, 6.921, 24.254], [2.153, 5.378, 24.247]]}, "structure_relaxed_in_r2scan": {"lattice_angstrom": [[3.079, 6.157, 0.0], [-6.157, 3.079, 0.0], [-3.24, 0.086, 42.641]], "species": ["Pb", "Pb", "Ca", "Ca", "Ca", "Pb", "Pb", "Pb", "Si", "Si", "Si", "Si", "Si", "C", "C", "C", "C", "C", "Si", "Si", "Si", "Si", "Si", "C", "C", "C", "C", "C", "Si", "Si", "Si", "Si", "Si", "C", "C", "C", "C", "C", "Si", "Si", "Si", "Si", "Si", "C", "C", "C", "C", "C", "Si", "Si", "Si", "Si", "Si", "C", "C", "C", "C", "C", "Si", "Si", "Si", "Si", "Si", "C", "C", "C", "C", "C", "Si", "Si", "Si", "Si", "Si", "C", "C", "C", "C", "C", "Si", "Si", "Si", "Si", "Si", "C", "C", "C", "C", "C", "Si", "Si", "Si", "Si", "Si", "C", "C", "C", "C", "C", "Si", "Si", "Si", "Si", "Si", "C", "C", "C", "C", "C", "Si", "Si", "Si", "Si", "Si", "Pb", "Pb", "Pb", "Ca", "Ca", "Ca", "Pb", "Pb", "Pb", "Pb", "Pb", "Pb", "Ca", "Pb", "Ca", "Pb", "Pb", "Pb", "Pb", "Pb"], "cartesian_positions_angstrom": [[0.025, 6.064, -15.813], [-4.611, 4.483, -15.802], [-3.08, 7.563, -15.628], [-1.521, 3.003, -15.414], [0.004, 6.155, -12.678], [-2.815, 4.42, -12.549], [-0.264, 1.754, -12.534], [-3.074, 7.706, -12.403], [-4.614, 4.62, -10.429], [-1.282, 7.689, -10.291], [1.28, 4.627, -10.292], [-1.855, 1.532, -10.307], [-1.227, 4.627, -10.309], [-4.615, 3.109, -9.283], [-4.621, 6.13, -9.282], [-1.54, 3.08, -9.257], [-1.525, 6.153, -9.224], [1.524, 6.164, -9.224], [3.077, 6.16, -8.189], [-3.077, 6.157, -8.189], [-0.002, 3.041, -8.166], [-3.078, 3.119, -8.166], [-0.0, 6.158, -8.118], [-3.079, 7.698, -7.098], [0.004, 1.524, -7.073], [-3.083, 4.635, -7.073], [-0.0, 4.596, -7.073], [-3.079, 1.563, -7.073], [-1.544, 7.702, -5.992], [1.544, 4.614, -5.992], [-1.541, 4.616, -5.985], [-1.538, 1.542, -5.985], [-4.618, 4.618, -5.983], [-4.62, 3.079, -4.898], [1.541, 3.079, -4.898], [1.538, 6.156, -4.903], [-1.539, 3.079, -4.896], [-1.538, 6.16, -4.903], [0.0, 6.157, -3.81], [-3.079, 3.079, -3.81], [-3.079, 6.157, -3.81], [0.0, 0.0, -3.81], [0.0, 3.079, -3.81], [-3.079, 1.539, -2.721], [-3.079, 4.618, -2.721], [-3.079, 7.696, -2.721], [0.0, 1.539, -2.721], [0.0, 4.618, -2.721], [1.539, 4.618, -1.633], [-1.539, 1.539, -1.633], [-1.539, 4.618, -1.633], [-1.539, 7.696, -1.633], [-4.618, 4.618, -1.633], [1.539, 6.157, -0.544], [-1.539, 3.079, -0.544], [-1.539, 6.157, -0.544], [-4.618, 3.079, -0.544], [1.539, 3.079, -0.544], [-3.079, 6.157, 0.544], [0.0, 0.0, 0.544], [0.0, 3.079, 0.544], [0.0, 6.157, 0.544], [-3.079, 3.079, 0.544], [-3.079, 7.696, 1.633], [0.0, 1.539, 1.633], [0.0, 4.618, 1.633], [-3.079, 1.539, 1.633], [-3.079, 4.618, 1.633], [-1.539, 4.618, 2.721], [-1.539, 7.696, 2.721], [-4.618, 4.618, 2.721], [1.539, 4.618, 2.721], [-1.539, 1.539, 2.721], [-1.539, 6.157, 3.81], [-4.618, 3.079, 3.81], [1.539, 3.079, 3.81], [1.539, 6.157, 3.81], [-1.539, 3.079, 3.81], [0.001, 3.077, 4.896], [-0.001, 6.158, 4.895], [-3.078, 3.08, 4.897], [-3.078, 6.157, 4.898], [0.0, -0.003, 4.897], [0.0, 4.618, 5.981], [-0.0, 1.536, 5.983], [-3.077, 1.541, 5.983], [-3.075, 7.694, 5.99], [-3.081, 4.619, 5.99], [-1.538, 1.539, 7.068], [1.537, 4.619, 7.07], [-1.536, 4.615, 7.07], [-4.624, 4.612, 7.077], [-1.532, 7.701, 7.077], [1.516, 3.077, 8.157], [-1.515, 6.157, 8.157], [1.557, 6.16, 8.156], [-1.555, 3.074, 8.157], [-4.617, 3.078, 8.183], [-3.078, 6.156, 9.2], [-0.039, 3.078, 9.25], [0.041, 6.155, 9.249], [-3.076, 3.078, 9.272], [-3.079, 9.232, 9.272], [-3.073, 4.632, 10.303], [-3.082, 7.679, 10.304], [0.002, 4.617, 10.339], [-0.028, 1.54, 10.363], [-3.048, 1.535, 10.364], [-1.545, 7.438, 11.371], [1.55, 4.302, 11.388], [-1.547, 4.932, 11.384], [-4.61, 4.873, 11.371], [-1.536, 1.53, 11.512], [-4.603, 3.072, 13.478], [-1.329, 3.342, 13.601], [1.341, 5.882, 13.629], [-3.08, 6.148, 13.74], [-0.122, 4.58, 16.458], [-4.827, 3.063, 16.676], [-1.747, 1.535, 16.816], [-3.236, 6.115, 16.853], [0.601, 2.302, 19.201], [-2.454, 3.798, 19.213], [-0.982, 6.866, 19.193], [2.102, 5.386, 19.215], [-4.783, 3.053, 21.811], [-3.24, 6.129, 21.835], [-0.159, 4.597, 21.845], [-1.701, 1.52, 21.839], [0.581, 2.248, 24.445], [-2.498, 3.834, 24.464], [-0.91, 6.926, 24.453], [2.173, 5.323, 24.464]]}}], "notes_on_the_results": {"notes": ["the search could add or remove atoms at the chemical potentials given, as if from a reservoir, and the interface energy includes what that gained; had the two crystals been their only source, with pure elements left over, the same cells would give 2.32 J/m², or less if those elements reacted in turn"]}, "run_times": ["structure search with the learned potential PET-MAD (133 atoms): 555 s on 16 vCPUs (AMD EPYC).", "r²SCAN relaxation in our DFT code (133 atoms): 138 s on 16 vCPUs (Intel Xeon).", "r²SCAN single point in our DFT code (133 atoms): 282 s on 16 vCPUs (Intel Xeon)."]}